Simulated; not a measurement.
{"series": "Ir(CH2CHCHCH2)(Cp)* + O* → Ir(cyclo[CCHCHCHCH])(CH2CHCHCH2)* + OH* (Cp is cyclopentadienyl, C5H5) on Ir(211)", "what_changes": "the layer that covers the face", "about": "These values are gathered from the members' own records, and the series may have further members that aren't given here. A pair of members is compared in the methods that have both. The methods disagree on it if two put it in opposite orders, each by more than any stated margin, and it's otherwise too close to tell if one is within that margin. Signs are counted likewise. A percentage is null where the mean size is within the margin. Agreement between methods doesn't show that they're right.", "quantities": [{"quantity": "the top above the reactants, in eV", "methods_and_checks": ["Plane-wave PAW DFT. rev-vdW-DF2 made the structures and vibrations, from starts that learned potentials proposed, and r²SCAN+rVV10, optB88-vdW and RPBE are single points on those structures. optB88-vdW is close kin to rev-vdW-DF2, so their agreement shows little. RPBE has no dispersion, so it binds large fragments too weakly, to the slab and to each other. A star marks what is adsorbed. Energies are electronic, with no zero-point energy unless they say so. PET-MAD ran with D3 dispersion. A covered cell keeps its whole layer, and no barrier to getting through that is counted. Against 15 barriers of small molecules on Ru, Rh, Ir and NiAl, derived from measurements (three are those of functionals that match molecular beams, one of them RPBE), the mean absolute error was 0.41 eV (46% of the mean size) in rev-vdW-DF2, 0.50 (55%) in r²SCAN+rVV10, 0.35 (39%) in optB88-vdW and 0.16 (18%) in RPBE. On average rev-vdW-DF2 put the 7 from the gas 0.56 eV (77%) too low, the 5 splittings on the surface 0.29 eV (31%) too low and the 3 recombinations 0.28 eV (22%) too high. In rev-vdW-DF2, 29 differences between them of over 0.2 eV (0.87 on average) were 58% off, and 86% had the right sign. So rev-vdW-DF2 missed our pass mark (0.2 eV and 25%, with differences under 50% off and 85% right in sign). RPBE met it. Trends between faces are barely tested. No measured case had a halogen, a precursor or a large ligand, or was on Mo or a silicide. That check is of clean faces. Among spectators only two values were checked, water's binding among O on Ru and CO's barrier to burning among O on Rh (with 0.44 of a layer, against the measured 0.5), and the mean absolute error was 0.18 eV (20% of the mean size) in rev-vdW-DF2, 0.33 (37%) in r²SCAN+rVV10, 0.18 (21%) in optB88-vdW and 0.27 (30%) in RPBE. These are too few for a pass."], "members": [{"member": "none", "rev-vdW-DF2": 1.34, "r²SCAN+rVV10": 1.49, "optB88-vdW": 1.25, "RPBE": 1.07}, {"member": "O*, 14 in the cell, or 7.7 a nm²", "rev-vdW-DF2": 0.86, "r²SCAN+rVV10": 0.8, "optB88-vdW": 0.99, "RPBE": 1.1}], "agreement": {"margin": 0.05, "all methods but RPBE": {"on_each_member's_sign": {"agree": 2, "disagree": 0}, "on_each_pair's_order": {"agree": 1, "disagree": 0}}, "all methods": {"on_each_member's_sign": {"agree": 2, "disagree": 0}, "on_each_pair's_order": {"agree": 0, "disagree": 0, "too_close_to_tell": 1}}, "r²SCAN+rVV10 against rev-vdW-DF2": {"on_each_member's_sign": {"agree": 2, "disagree": 0}, "on_each_pair's_order": {"agree": 1, "disagree": 0}, "mean_difference": 0.045, "mean_absolute_difference_as_percent_of_the_mean_size": 9.5, "mean_absolute_difference_in_changes_between_members_as_percent_of_their_mean_size": 43.7}, "optB88-vdW against rev-vdW-DF2": {"on_each_member's_sign": {"agree": 2, "disagree": 0}, "on_each_pair's_order": {"agree": 1, "disagree": 0}, "mean_difference": 0.02, "mean_absolute_difference_as_percent_of_the_mean_size": 10.0, "mean_absolute_difference_in_changes_between_members_as_percent_of_their_mean_size": 45.8}, "RPBE against rev-vdW-DF2": {"on_each_member's_sign": {"agree": 2, "disagree": 0}, "on_each_pair's_order": {"agree": 0, "disagree": 0, "too_close_to_tell": 1}, "mean_difference": -0.015, "mean_absolute_difference_as_percent_of_the_mean_size": 23.2, "mean_absolute_difference_in_changes_between_members_as_percent_of_their_mean_size": 106.3}}}]}